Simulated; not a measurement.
{"material": "amorphous Zr₉₀Ba₁₀ oxynitride with 40% N", "nominal_atomic_percent": {"Ba": 3.87, "N": 24.52, "O": 36.77, "Zr": 34.84}, "how_its_cells_were_made": "The learned potential PET-MAD-S 1.6 cooled 6 melts of about 98 atoms (starting temperature 3900 to 4500 K) at 86 to 260 K/ps, with its pressure corrected to DFT's, to 45% of their starting temperature, and then to 300 K in a few ps. VASP, in r²SCAN+rVV10 without spin, then relaxed each glass's atoms and volume at 0 K. Springs kept the hot anions from pairing. So fast a quench leaves more disorder than a real glass has, and the composition may really crystallise or unmix.", "cell": "Number 2 of 6. One cell's values scatter about the glass's.", "atoms_in_the_cell": {"Ba": 4, "N": 24, "O": 36, "Zr": 34}, "structure": {"method": "A learned potential's quench, last relaxed in r²SCAN+rVV10 by our DFT code.", "cubic_cell_side_angstrom": 11.085, "positions_angstrom": {"Ba": [[9.68, 1.92, 7.94], [1.86, 5.78, 6.31], [5.81, 3.83, 8.08], [0.6, 11.07, 10.83]], "N": [[7.53, 0.21, 1.46], [2.24, 1.9, 0.91], [7.05, 6.71, 5.98], [10.23, 5.43, 0.94], [3.27, 7.87, 10.76], [6.87, 8.7, 3.23], [9.34, 9.63, 4.63], [5.5, 6.57, 9.29], [2.17, 1.89, 4.73], [7.34, 5.07, 0.53], [4.41, 5.51, 1.38], [9.08, 0.25, 10.1], [9.11, 7.13, 2.75], [4.06, 10.54, 3.05], [9.13, 1.6, 4.73], [9.93, 7.28, 6.18], [1.87, 4.98, 0.52], [6.63, 5.68, 3.19], [4.29, 7.52, 3.64], [1.09, 4.07, 3.07], [1.41, 7.25, 2.81], [7.34, 3.03, 2.93], [6.27, 8.34, 0.46], [0.02, 1.37, 2.79]], "O": [[10.8, 9.11, 8.7], [4.72, 11.03, 0.25], [6.44, 9.72, 6.22], [0.97, 9.5, 4.83], [10.15, 9.51, 1.75], [3.91, 0.65, 6.79], [1.58, 10.23, 2.35], [9.04, 5.62, 9.32], [7.06, 1.4, 6.75], [2.5, 9.99, 9.24], [5.85, 3.82, 5.37], [9.49, 4.28, 4.18], [9.49, 2.98, 1.25], [4.36, 2.27, 2.94], [0.36, 7.54, 10.74], [4.64, 9.33, 8.13], [5.35, 1.43, 9.13], [8.41, 4.18, 6.84], [9.13, 10.43, 7.18], [3.59, 9.21, 5.45], [2.29, 1.77, 9.06], [7.77, 2.68, 9.65], [1.95, 6.09, 9.0], [6.75, 10.31, 9.24], [6.49, 0.29, 4.07], [3.42, 3.44, 6.77], [5.75, 2.24, 0.64], [4.4, 6.5, 6.59], [8.77, 8.31, 10.85], [7.74, 7.77, 8.4], [0.47, 3.14, 6.5], [1.61, 8.27, 7.21], [4.16, 3.84, 10.05], [1.09, 0.09, 7.0], [10.87, 3.51, 10.09], [3.55, 4.82, 4.28]], "Zr": [[2.45, 1.03, 2.77], [8.06, 11.04, 5.47], [8.71, 5.1, 2.43], [7.88, 3.28, 5.06], [2.57, 8.85, 3.59], [10.86, 10.42, 3.4], [0.43, 5.45, 10.3], [8.72, 1.62, 2.53], [7.13, 0.89, 10.47], [5.71, 0.15, 7.63], [3.68, 5.8, 10.5], [8.87, 4.02, 10.61], [2.05, 1.97, 7.06], [5.59, 7.16, 2.13], [3.96, 2.97, 4.86], [8.86, 9.6, 9.16], [5.89, 4.03, 1.65], [0.62, 3.28, 1.27], [7.99, 9.22, 1.53], [1.64, 8.16, 9.33], [10.81, 7.38, 1.6], [3.73, 1.95, 10.45], [2.74, 10.0, 7.11], [4.68, 9.21, 10.34], [10.75, 9.15, 6.52], [0.18, 2.79, 4.42], [5.36, 9.57, 4.38], [5.39, 5.87, 4.89], [5.54, 0.71, 2.19], [8.65, 6.19, 7.26], [2.52, 5.55, 2.5], [7.3, 6.86, 10.33], [5.74, 7.66, 7.52], [8.36, 7.76, 4.5]]}}, "density": {"method": "The volume that VASP's r²SCAN+rVV10 gave after the learned potential's quench.", "known_error": "It was 4% from the measured density (root mean square) in 45 oxide glasses and dense films.", "g_per_cm3": 5.56}, "thermal_conductivity": {"method": "Calculated by the harmonic theory of Allen and Feldman, in r²SCAN+rVV10 without spin, by our plane-wave PAW DFT code. That relaxed the cell's atoms again at its volume, to 0.003 eV/Å, and found its force constants by perturbation theory, at 500 eV and Γ. They were interpolated to 4×4×4 wavevectors, with the long-ranged forces of the Born charges. A mode's diffusivity sums its couplings to the others by the heat flux, and we gave that sum's delta function a Gaussian's standard deviation of 1.1 meV, which is four spacings of the lower half of the modes. The modes have Bose–Einstein statistics, and the structure is frozen at every temperature. Anharmonicity, the long free paths of sound waves, any electrons' heat and a film's interfaces are left out.", "known_error": "It usually reads low, and it failed its check on films. For about 55 bulk oxide glasses at room temperature, it gave a median 0.8 of the measured value, and 0.65 to 1.1 for eight in ten. About a quarter of those were measured as diffusivities, which we multiplied by our own heat capacities. For 19 oxide and nitride films the median was 0.8 too, but that range was 0.5 to 1.6, and it predicted the changes between one laboratory's films no better than assuming none. In–Zn and In–Ga–Zn oxides read 0.45 to 0.75, and no oxide of Hf or Zr could be checked. Other temperatures are nearly unchecked, and the cold values can be much lower still, as Si₃N₄'s was at 100 K.", "at_300_k_w_per_m_k": 0.843, "along_x_y_and_z_at_300_k_w_per_m_k": [0.874, 0.798, 0.858], "by_temperature_w_per_m_k": {"100 K": 0.422, "150 K": 0.588, "200 K": 0.705, "250 K": 0.787, "300 K": 0.843, "400 K": 0.912, "500 K": 0.95, "600 K": 0.972}}, "dielectric_response": {"method": "Perturbation theory in r²SCAN+rVV10 by our DFT code, on a shifted 2×2×2 mesh, with the ions' part from the harmonic modes at Γ. One soft mode can dominate that part in a cell.", "known_error": "These weren't themselves checked against measurements. In 356 oxide cells both constants were a median 2% above those of a method in VASP, whose static constant erred by about 25% against measured oxides. That one was 1.6 to 1.8 times too high for five of nine films with much La or Zr, and only 0.4 to 0.6 of the four highest measured constants, those of Nb₂O₅, SrTa₂O₆, LaLuO₃ and a bismuth borate.", "electronic_dielectric_constant": 5.81, "static_dielectric_constant": 27.2, "mean_born_charges_e": {"Ba": 2.97, "N": -3.33, "O": -2.75, "Zr": 4.91}}, "notes_on_the_results": {"remarks": ["1 of the 6 melts showed Bragg peaks at first, and ended amorphous only when cooled again, faster."]}, "run_times": ["r²SCAN+rVV10 relaxation, perturbation theory with a field and Allen–Feldman sums in our DFT code (98 atoms): 526 s on 16 vCPUs (AMD EPYC)."]}